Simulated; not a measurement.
{"formula": "C14H8CuN8", "space_group": "Cc", "property": "Bader charges", "method": {"name": "r²SCAN+rVV10, with Bader's analysis of the density", "program": "our DFT code", "known_error": "In our tests on over 100 crystals, our DFT code's and VASP's mean charges of an element differed by 0.01 e in the median, and by about 0.3 e at most, in perchlorates, where our DFT code's match a calculation with all the electrons."}, "notes": ["Sites are numbered by element in the order of the structure's list, and are given only where an element's atoms differ by 0.05 e or more.", "A Bader charge is not an oxidation state: in a salt it's usually smaller, and in an alloy it also counts how the atoms share the space.", "Our own script averages the atoms' charges, and gives any maximum of the density on a bond between two like atoms of a non-metal or metalloid to those atoms.", "The remaining notes are on the crystal's structure and ground state.", "Without a U, the gap in r²SCAN+rVV10 of a compound with moments on an open d shell can be several times too narrow.", "r²SCAN+rVV10 can choose the wrong magnetic order, or give one to a crystal that really has none."], "caution": "The crystal's structure or ground state is in some doubt; see the notes after the results.", "values": {"mean_charges_e": {"Cu": 1.22, "C": 0.65, "N": -1.41, "H": 0.11}, "charges_of_unlike_sites_e": {"C1": -0.01, "C2": 1.77, "C3": 1.83, "C4": 0.0, "C5": 0.54, "C6": 1.7, "C7": 0.53, "C8": 0.52, "C9": 0.01, "C10": 0.52, "C11": -0.02, "C12": 1.82, "C13": -0.02, "C14": -0.02, "N1": -1.41, "N2": -1.54, "N3": -1.55, "N4": -1.35, "N5": -1.31, "N6": -1.42, "N7": -1.32, "N8": -1.38, "H1": 0.11, "H2": 0.1, "H3": 0.14, "H4": 0.14, "H5": 0.12, "H6": 0.07, "H7": 0.1, "H8": 0.11}, "mean_basin_volumes_Å3": {"Cu": 10.3, "C": 9.4, "N": 17.5, "H": 5.9}}, "structure": {"cell": {"a": 8.509, "b": 17.388, "c": 9.834, "beta": 113.76}, "sites": [["Cu", "4a", -0.0003, 0.1871, -0.0068], ["C", "4a", -0.0024, 0.2297, 0.3442], ["C", "4a", 0.0279, 0.0963, 0.7289], ["C", "4a", 0.0403, 0.0222, 0.1251], ["C", "4a", 0.054, 0.4318, 0.0272], ["C", "4a", 0.0881, 0.3537, 0.026], ["C", "4a", 0.1499, 0.3908, 0.7378], ["C", "4a", 0.146, 0.3723, 0.3792], ["C", "4a", 0.1747, 0.2395, 0.4015], ["C", "4a", 0.2553, 0.0993, 0.4425], ["C", "4a", 0.2988, 0.1764, 0.4439], ["C", "4a", 0.3853, 0.0447, 0.486], ["C", "4a", 0.396, 0.1779, 0.1343], ["C", "4a", 0.3933, 0.2056, 0.8047], ["C", "4a", 0.4686, 0.1334, 0.8218], ["N", "4a", 0.0085, 0.0845, 0.0783], ["N", "4a", 0.059, 0.3295, 0.6829], ["N", "4a", 0.0964, 0.0447, 0.6763], ["N", "4a", 0.2486, 0.4406, 0.7906], ["N", "4a", 0.2456, 0.31, 0.4193], ["N", "4a", 0.2498, 0.1936, 0.0867], ["N", "4a", 0.4638, 0.1988, 0.4863], ["N", "4a", 0.4845, 0.3508, 0.2788], ["H", "4a", 0.1591, 0.4724, 0.064], ["H", "4a", 0.1226, 0.0826, 0.4101], ["H", "4a", 0.2111, 0.4271, 0.3919], ["H", "4a", 0.2176, 0.3321, 0.06], ["H", "4a", 0.2551, 0.2122, 0.7606], ["H", "4a", 0.3542, 0.0156, 0.989], ["H", "4a", 0.3912, 0.0819, 0.7884], ["H", "4a", 0.4427, 0.3274, 0.8299]], "relaxed_in": "r²SCAN+rVV10", "starting_structure": "a measured one from the Crystallography Open Database"}, "ground_state": {"method": "r²SCAN+rVV10", "program": "our DFT code", "energy_above_hull_meV_per_atom": 291, "magnetic_order": "ferromagnetic", "kind_of_order_is_decided_in_this_method": false}, "notes_on_the_results": {"notes": ["The remaining notes are on the crystal's structure and ground state.", "Its volume ends 6% smaller and its cell's c ends 6% shorter than in the measured structure from which it began. The calculation leaves out thermal and zero-point expansion.", "The magnetic order is undecided, since the lowest states are too close to rank with confidence.", "The gap depends on the order: in r²SCAN+rVV10 and on the same k-points, another state, with opposed spins and no net moment, has a gap that is 0.10 eV wider."]}, "run_times": {"this_property": ["Our DFT code, r²SCAN+rVV10 single point with Bader charges (62 atoms, 80 k-points, spin-polarised): 3.8 min on 16 vCPUs (AMD EPYC)."]}}